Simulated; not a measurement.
{"formula": "CsRbCa2P2", "space_group": "P4mm", "property": "Bader charges", "method": {"name": "r²SCAN+rVV10, with Bader's analysis of the density", "program": "our DFT code", "known_error": "In our tests on over 100 crystals, our DFT code's and VASP's mean charges of an element differed by 0.01 e in the median, and by about 0.3 e at most, in perchlorates, where our DFT code's match a calculation with all the electrons."}, "notes": ["A Bader charge is not an oxidation state: in a salt it's usually smaller, and in an alloy it also counts how the atoms share the space.", "Our own script averages the atoms' charges, and gives any maximum of the density on a bond between two like atoms of a non-metal or metalloid to those atoms.", "The remaining notes are on the crystal's structure and ground state.", "The gap in r²SCAN+rVV10 is typically 20 to 30% too narrow, by our tests."], "values": {"mean_charges_e": {"Cs": 0.67, "Rb": 0.74, "Ca": 1.38, "P": -2.08}, "mean_basin_volumes_Å3": {"Cs": 41.4, "Rb": 32.1, "Ca": 15.3, "P": 47.8}}, "structure": {"cell": {"a": 5.036, "c": 7.876}, "sites": [["Cs", "1a", 0, 0, 0], ["Rb", "1b", 0.5, 0.5, 0.2498], ["Ca", "2c", 0.5, 0, 0.6233], ["P", "1a", 0, 0, 0.4459], ["P", "1b", 0.5, 0.5, 0.8022]], "relaxed_in": "r²SCAN+rVV10", "starting_structure": "a calculated one from the Open Quantum Materials Database"}, "ground_state": {"method": "r²SCAN+rVV10", "program": "our DFT code", "energy_above_hull_meV_per_atom": 4, "magnetic_order": "none"}, "run_times": {"this_property": ["Our DFT code, r²SCAN+rVV10 single point with Bader charges (6 atoms, 192 k-points): 25 s on 4 vCPUs (Intel Xeon)."]}}